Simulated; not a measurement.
{"formula": "USe2I2", "space_group": "P-1", "property": "magnetic ground state among collinear orders", "method": {"name": "r²SCAN+rVV10", "program": "dft", "known_error": "On compounds of Ce, Yb and the actinides in our tests, it told rightly whether a magnet has a net moment or is an antiferromagnet in 29 of 41, and gave moments to 30 of 43 that have no magnetic order. Its competing phases and elements may have used any of our builds. Put on one zero, their energies agreed within 0.13 meV per atom in nine of ten, but about one magnetic run in fifty ended in another state."}, "notes": ["The moments are spins alone, and a site's is that within a sphere whose radius is about 0.4 of its atom's shortest bond.", "A label such as I2 counts that element's sites, in the structure's order.", "The values with spin–orbit coupling rest on a further run, with no atom moved and the spins started along c. All the others leave it out. A small change in an actinide's spin doesn't show that the coupling matters little.", "A partly filled 5f shell has several states in r²SCAN, and a calculation can end in one that is up to 0.1 eV per atom above the lowest, with another gap and another ranking of the magnetic orders.", "The moments on uranium are the spins alone, without the orbital moment, which opposes the spin and is usually as large or larger. The real moments on uranium, and their order, may be quite different, or they may vanish.", "r²SCAN puts the filled 5f levels of uranium too high and the empty ones too low, so the real gap may be much wider than r²SCAN's, as it was by 1.5 to 2 eV in our tests of three dioxides.", "With spin–orbit coupling a gap in r²SCAN+rVV10 is usually too narrow, so it needn't be nearer the real one than the gap without."], "caution": "Some of these results are doubtful; see the notes after them.", "structure": {"cell": {"a": 7.674, "b": 7.694, "c": 7.955, "alpha": 87.2, "beta": 64.36, "gamma": 59.27}, "sites": [["U", "2i", 0.1451, 0.1392, 0.4973], ["Se", "2i", 0.1614, 0.9388, 0.1845], ["Se", "2i", 0.1972, 0.7623, 0.6217], ["I", "2i", 0.2811, 0.4135, 0.242], ["I", "2i", 0.323, 0.1982, 0.759]], "relaxed_in": "r²SCAN+rVV10", "starting_structure": "a calculated one from the Alexandria database"}, "values": {"magnetic_order": "antiferromagnetic", "kind_of_order_is_decided_in_this_method": true, "net_moment_μB_per_formula_unit": 0.0, "site_moments_μB": {"U": [2.04, -2.04], "I2": [0.03, -0.03]}, "with_spin_orbit": {"sizes_of_spin_moments_μB": {"U": 1.91}}, "without_it_on_the_same_k_points": {"sizes_of_spin_moments_μB": {"U": 2.04}}, "list_of_orders": [{"order": "the ground state's order (spins opposed in all of the U–U pairs at 3.78 Å, none at 4.75 Å, none at 4.80 Å and none at 7.02 Å)", "energy_meV_per_magnetic_atom": -1.0}, {"order": "spins opposed in all of the U–U pairs at 3.78 Å, none at 4.75 Å, none at 4.80 Å and all at 7.02 Å", "energy_meV_per_magnetic_atom": -1.0}, {"order": "spins opposed in all of the U–U pairs at 3.78 Å, none at 4.75 Å, all at 4.80 Å and none at 7.02 Å", "energy_meV_per_magnetic_atom": -0.7}, {"order": "spins opposed in all of the U–U pairs at 3.78 Å, none at 4.75 Å, all at 4.80 Å and all at 7.02 Å", "energy_meV_per_magnetic_atom": -0.7}, {"order": "parallel spins", "energy_meV_per_magnetic_atom": 0}]}, "ground_state": {"method": "r²SCAN+rVV10", "program": "dft", "energy_above_hull_meV_per_atom": 0}, "notes_on_the_results": {"notes": ["By their coarse meshes of k-points, the list's energies can be several meV off.", "Spins are opposed in all of the U–U pairs at 3.79 Å and in none at 4.75 Å. The spins form (110) layers 2.8 to 3.6 Å apart, two up and two down.", "This is the lowest state found from 22 collinear starts. The list's distances and energies, per U, are from rougher runs with fewer k-points, on the structure relaxed from parallel spins. With the two compared states relaxed and with the full k-points, this state lies 1.1 meV per U below parallel spins. The list leaves out further states, from −0.6 up.", "The ground state's band edges weren't searched for again with spin–orbit coupling, so its gap with that may be too wide."]}}